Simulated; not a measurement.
{"formula": "NiCoSe4", "space_group": "P2_1/c", "property": "Bader charges", "method": {"name": "r²SCAN, with Bader's analysis of the density", "program": "our DFT code", "known_error": "In our tests on over 100 crystals, our DFT code's and VASP's mean charges of an element differed by 0.01 e in the median, and by about 0.3 e at most, in perchlorates, where our DFT code's match a calculation with all the electrons."}, "notes": ["A Bader charge is not an oxidation state: in a salt it's usually smaller, and in an alloy it also counts how the atoms share the space.", "Our own script averages the atoms' charges, and gives any maximum of the density on a bond between two like atoms of a non-metal or metalloid to those atoms.", "Electrons between the atoms, as in an electride, count as an atom's unless the density has a maximum there.", "The remaining notes are on the crystal's structure and ground state.", "Without a U, r²SCAN can turn an insulating sulfide or selenide with moments into a metal, as r²SCAN did GaV₄S₈ in our tests, though most such metals had no gap in HSE06 either.", "r²SCAN can give a metal moments that are too large, or that the real one lacks, and can choose the wrong order."], "structure": {"cell": {"a": 5.92, "b": 5.968, "c": 5.984, "beta": 90.38}, "sites": [["Ni", "2a", 0, 0, 0], ["Co", "2d", 0.5, 0, 0.5], ["Se", "4e", 0.1227, 0.1128, 0.3876], ["Se", "4e", 0.3887, 0.6201, 0.3812]], "relaxed_in": "r²SCAN", "starting_structure": "a calculated one from the Materials Project"}, "values": {"mean_charges_e": {"Ni": 0.61, "Co": 0.59, "Se": -0.3}, "mean_basin_volumes_Å3": {"Ni": 11.5, "Co": 11.1, "Se": 20.8}}, "ground_state": {"method": "r²SCAN", "program": "our DFT code", "energy_above_hull_meV_per_atom": 12, "magnetic_order": "ferrimagnetic"}, "run_times": {"this_property": ["Our DFT code, r²SCAN single point with Bader charges (12 atoms, 432 k-points, spin-polarised): 4.0 min on 16 vCPUs (Intel Xeon)."]}}